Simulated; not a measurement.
{"material": "amorphous Si₇₄Al₂₆ oxynitride with 8% N", "nominal_atomic_percent": {"Al": 9.29, "N": 5.14, "O": 59.12, "Si": 26.45}, "how_its_cells_were_made": "The learned potential PET-MAD-S 1.6 cooled 6 melts of about 98 atoms (starting temperature 4000 to 4400 K) at 87 to 97 K/ps, with its pressure corrected to DFT's, to 45% of their starting temperature, and then to 300 K in a few ps. VASP, in r²SCAN+rVV10 without spin, then relaxed each glass's atoms and volume at 0 K. Springs kept the hot anions from pairing. So fast a quench leaves more disorder than a real glass has, and the composition may really crystallise or unmix.", "cell": "Number 3 of 6. One cell's values scatter about the glass's.", "atoms_in_the_cell": {"Al": 9, "N": 5, "O": 58, "Si": 26}, "structure": {"method": "A learned potential's quench, last relaxed in r²SCAN+rVV10 by our DFT code.", "cubic_cell_side_angstrom": 11.24, "positions_angstrom": {"Al": [[0.53, 2.63, 9.01], [9.24, 10.73, 2.38], [0.55, 7.61, 1.22], [3.88, 0.28, 7.08], [0.54, 4.82, 1.91], [5.21, 0.45, 10.59], [3.9, 7.61, 8.47], [3.11, 5.69, 0.92], [5.62, 2.01, 8.46]], "N": [[8.25, 3.02, 5.05], [5.06, 0.22, 8.48], [9.86, 8.78, 8.43], [3.65, 1.62, 10.79], [2.32, 4.47, 2.03]], "O": [[7.47, 8.33, 5.08], [5.53, 2.53, 5.03], [0.56, 1.95, 7.47], [6.35, 5.76, 1.16], [6.61, 4.4, 10.0], [5.48, 6.9, 5.9], [7.76, 4.41, 2.82], [5.95, 7.1, 3.32], [3.14, 6.37, 4.64], [6.42, 1.77, 10.08], [4.93, 4.31, 2.85], [7.56, 0.79, 5.6], [9.91, 7.45, 5.25], [0.64, 6.18, 8.84], [4.8, 11.2, 0.97], [7.49, 10.12, 7.91], [10.88, 10.9, 1.87], [9.39, 6.36, 9.62], [6.31, 8.44, 1.05], [8.63, 2.96, 10.92], [3.7, 2.06, 2.26], [9.31, 9.87, 5.98], [2.46, 8.03, 9.34], [1.72, 6.51, 0.12], [10.31, 1.27, 5.39], [4.32, 4.52, 6.32], [2.14, 0.16, 1.39], [5.1, 8.82, 8.28], [3.28, 10.45, 5.93], [4.52, 3.4, 8.97], [0.8, 10.83, 6.41], [11.21, 6.38, 2.21], [7.5, 5.67, 5.03], [9.83, 0.24, 7.81], [3.76, 1.98, 6.81], [6.36, 10.16, 10.29], [0.8, 6.03, 5.71], [1.37, 8.93, 1.86], [3.94, 4.56, 10.91], [6.7, 2.68, 7.35], [8.82, 0.95, 3.22], [1.94, 3.5, 9.5], [4.78, 6.18, 8.98], [6.37, 3.12, 1.05], [8.03, 10.53, 1.11], [11.15, 7.95, 10.7], [11.05, 1.88, 10.39], [9.27, 9.29, 3.39], [8.42, 8.44, 10.82], [4.12, 6.99, 1.36], [3.11, 6.91, 6.93], [10.49, 4.01, 9.33], [3.07, 3.25, 4.44], [9.95, 4.96, 4.46], [1.53, 10.69, 3.83], [10.75, 3.94, 0.89], [1.58, 8.56, 5.36], [9.98, 5.45, 7.12]], "Si": [[9.13, 9.99, 7.6], [9.6, 8.0, 9.8], [10.21, 3.15, 10.86], [3.51, 0.93, 1.13], [3.31, 3.09, 10.15], [7.33, 9.41, 0.27], [9.02, 8.76, 4.86], [10.42, 6.0, 5.63], [1.24, 7.21, 9.93], [7.07, 3.06, 10.85], [6.94, 2.29, 5.82], [4.12, 3.04, 5.63], [4.15, 6.04, 5.88], [10.38, 5.53, 8.68], [10.96, 0.76, 6.77], [1.78, 10.18, 5.33], [3.45, 3.53, 2.87], [2.0, 7.06, 5.59], [8.85, 1.41, 4.72], [5.1, 4.83, 9.68], [1.12, 10.47, 2.24], [8.38, 4.5, 4.32], [6.35, 4.39, 2.05], [5.67, 7.13, 1.73], [6.64, 7.02, 4.77], [6.08, 10.03, 8.62]]}}, "density": {"method": "The volume that VASP's r²SCAN+rVV10 gave after the learned potential's quench.", "known_error": "It was 4% from the measured density (root mean square) in 45 oxide glasses and dense films.", "g_per_cm3": 2.3}, "thermal_conductivity": {"method": "Calculated by the harmonic theory of Allen and Feldman, in r²SCAN+rVV10 without spin, by our plane-wave PAW DFT code. That relaxed the cell's atoms again at its volume, to 0.003 eV/Å, and found its force constants by perturbation theory, at 500 eV and Γ. They were interpolated to 4×4×4 wavevectors, with the long-ranged forces of the Born charges. A mode's diffusivity sums its couplings to the others by the heat flux, and we gave that sum's delta function a Gaussian's standard deviation of 1.5 meV, which is four spacings of the lower half of the modes. The modes have Bose–Einstein statistics, and the structure is frozen at every temperature. Anharmonicity, the long free paths of sound waves, any electrons' heat and a film's interfaces are left out.", "known_error": "It usually reads low, and it failed its check on films. For about 55 bulk oxide glasses at room temperature, it gave a median 0.8 of the measured value, and 0.65 to 1.1 for eight in ten. About a quarter of those were measured as diffusivities, which we multiplied by our own heat capacities. For 19 oxide and nitride films the median was 0.8 too, but that range was 0.5 to 1.6, and it predicted the changes between one laboratory's films no better than assuming none. In–Zn and In–Ga–Zn oxides read 0.45 to 0.75, and no oxide of Hf or Zr could be checked. Other temperatures are nearly unchecked, and the cold values can be much lower still, as Si₃N₄'s was at 100 K.", "at_300_k_w_per_m_k": 0.922, "along_x_y_and_z_at_300_k_w_per_m_k": [1.01, 0.911, 0.849], "by_temperature_w_per_m_k": {"100 K": 0.458, "150 K": 0.639, "200 K": 0.764, "250 K": 0.855, "300 K": 0.922, "400 K": 1.01, "500 K": 1.07, "600 K": 1.11}}, "dielectric_response": {"method": "Perturbation theory in r²SCAN+rVV10 by our DFT code, on a shifted 2×2×2 mesh, with the ions' part from the harmonic modes at Γ. One soft mode can dominate that part in a cell.", "known_error": "These weren't themselves checked against measurements. In 356 oxide cells both constants were a median 2% above those of a method in VASP, whose static constant erred by about 25% against measured oxides. That one was 1.6 to 1.8 times too high for five of nine films with much La or Zr, and only 0.4 to 0.6 of the four highest measured constants, those of Nb₂O₅, SrTa₂O₆, LaLuO₃ and a bismuth borate.", "electronic_dielectric_constant": 2.32, "static_dielectric_constant": 4.9, "mean_born_charges_e": {"Al": 2.59, "N": -1.94, "O": -1.65, "Si": 3.16}}, "run_times": ["r²SCAN+rVV10 relaxation, perturbation theory with a field and Allen–Feldman sums in our DFT code (98 atoms): 409 s on 16 vCPUs (AMD EPYC)."]}